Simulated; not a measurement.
{"formula": "SmOF", "space_group": "R-3m", "property": "point defect", "of": {"defect": "S on F's site"}, "method": {"name": "HSE06 supercell at one k-point, with the atoms held where r²SCAN left them after a search in PBEsol, and corrected for its size", "program": "VASP 6.6.1, with our DFT code for the band gap and the permittivities, and pydefect 0.10.1 for the correction"}, "notes": ["Charges from +3 to −1 were calculated, in a supercell of 66 atoms whose images lie 10.3 Å apart. There, at one mean-value k-point, away from Γ, VASP relaxed 17 defect structures with PBEsol, and then, with r²SCAN, the best at each charge that the defect held. A relaxation stops, often at its first step in the second functional, once it is predicted to gain under 4 meV more in the first or 8 meV in the second, and that gain is counted. One that runs out of steps may have up to 50 meV left. The size correction (after Kumagai and Oba) uses a static permittivity of 11.7 to 12.7 by axis.", "The remaining notes are on the crystal's structure and ground state.", "Sm is calculated as trivalent, with its 4f electrons held in the core, so their moment and levels are left out. Its PAW file is pslibrary's, regenerated with an added f projector that was set by agreement with VASP.", "Sm's empty 4f level may really lie below the conduction band, and narrow the gap.", "The gap in r²SCAN is usually too narrow, unless a real 4f level lies inside it."], "caution": "Some of these results are doubtful; see the notes after them.", "structure": {"cell": {"a": 3.898, "c": 19.401}, "sites": [["Sm", "6c", 0, 0, 0.2419], ["O", "6c", 0, 0, 0.1215], ["F", "6c", 0, 0, 0.3697]], "relaxed_in": "r²SCAN", "starting_structure": "a calculated one from the Materials Project"}, "values": {"host_band_gap_eV": 6.24, "stable_charges": [3, 1, -1], "further_charges_may_be_stable": true, "transition_levels": [{"charges": "+3/+1", "above_valence_band_eV": 1.7, "below_conduction_band_eV": 4.53}, {"charges": "+1/-1", "above_valence_band_eV": 2.36, "below_conduction_band_eV": 3.88}]}, "ground_state": {"method": "r²SCAN", "program": "our DFT code", "energy_above_hull_meV_per_atom": 0, "magnetic_order_without_4f_moments": "none"}, "notes_on_the_results": {"notes": ["VASP then ran HSE06 on five of the defect's structures and on the perfect cell, with the atoms held. Those are the states that were stable in r²SCAN or might become so, and the hybrid hasn't tested any other charge. The valence-band top is the perfect cell's highest level, moved by r²SCAN's step from its k-point to the true top, and the gap of 6.2 eV is HSE06's by our DFT code. The 4f electrons of Sm are held in the core, so any band edge, level or trapping that they would bring is left out.", "As the Fermi level rises through the gap, the defect's charge goes from +3 to +1, then −1. (+3/+1) lies 1.70 eV above the valence-band top and 4.53 eV below the conduction-band bottom. It takes more than one electron at once (negative U), and there the charge +2 lies 0.59 eV higher. (+1/−1) lies 2.36 eV above the valence-band top and 3.88 eV below the conduction-band bottom. It takes more than one electron at once (negative U), and there the charge 0 lies 0.44 eV higher.", "Counting from the valence-band top, the study from r²SCAN's energies, in the same gap, has (+3/+1) at 1.49 eV; (+1/−1) at 2.33 eV.", "At a charge of −1, it has 4 Sm at 2.60 Å, 3 F at 2.82 Å and 3 O at 2.94 to 2.97 Å, where F had 4 Sm at 2.49 Å, 3 F at 2.66 Å and 3 O at 2.79 Å. At a charge of +1, it has 1 O at 1.73 Å, 2 F at 2.61 to 2.65 Å and 2 Sm at 2.62 Å, where F had 4 Sm at 2.49 Å, 3 F at 2.66 Å and 3 O at 2.79 Å (of which 2 Sm are now 3.05 to 4.28 Å away, 2 O are now 3.87 Å away and 1 F is now 3.99 Å away), and lies 1.8 Å off the site. At a charge of +3, it has 2 O at 1.63 Å, 1 Sm at 2.61 Å and 1 F at 2.84 Å, where F had 4 Sm at 2.49 Å, 3 F at 2.66 Å and 3 O at 2.79 Å (of which 3 Sm are now 2.75 to 2.91 Å away, 1 O is now 3.00 Å away and 2 F are now 2.86 to 2.89 Å away), and lies 0.5 Å off the site, and one O atom has moved 1.0 Å towards the defect's site.", "At a charge of +1, HSE06 leaves a force of 0.7 eV/Å, net of any in the perfect cell, on an atom, so that state might gain up to some tenths of an eV by relaxing.", "No charge more positive than +3 was calculated, though it may reach one, so a level may be missing. Only the nearest neighbours are listed, so longer bonds may be left out.", "HSE06 often makes so wide a gap too narrow, by a few tenths of an eV or, in the widest, by over 2 eV, so levels may lie further from one edge or both than is given, and one just inside the true gap may be missed."], "on_the_method": {"known_error": "Only two deep acceptors' levels were checked, which were 0.06 and 0.13 eV deeper than measured."}}, "run_times": {"this_property": ["Our DFT code, r²SCAN single point (6 atoms, 108 k-points): 3 s on 4 vCPUs (Intel Xeon 6975P-C).", "Our DFT code, HSE06 single point with band energies (6 atoms, 64 k-points, bands at 2 k-points): 18 s on 16 vCPUs (Intel Xeon).", "Our DFT code, r²SCAN single point with band energies (6 atoms, 256 k-points, bands at 4 k-points): 9 s on 4 vCPUs (Intel Xeon Platinum 8259CL).", "Our DFT code, r²SCAN DFPT Γ-point phonons, permittivity and Born charges with their ground state (6 atoms, 108 k-points): 70 s on 4 vCPUs (AMD EPYC).", "pydefect, finite-size charge corrections, 22 runs: 1 to 2 s each on 4 vCPUs (AMD EPYC), summing to 43 s.", "Its runs, timed or not, include those on the perfect crystal, and the semilocal search for the defect's structures."]}}